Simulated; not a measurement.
{"formula": "Ba2Ti6O13", "space_group": "C2/m", "property": "barrier to an ion's migration", "of": {"ion": "Ba", "charge": 2, "mechanism": "vacancy", "path": "the easiest"}, "method": {"name": "r²SCAN+U (U = 1.4 eV on Ti) in a supercell, on paths from nudged elastic bands in the learned potential PET-OMat", "program": "The DFT code, with UPET 0.3.1 and ASE 3.30 for the paths"}, "notes": ["The barrier is the least energy, above the lowest form of one isolated vacancy, at which the hops that were found join into an endless path. The energy to make the vacancy, its binding to other defects, and zero-point motion are left out.", "The supercell has 84 atoms and repeats every 9.6 Å, with the crystal's lattice held. The vacancy is made by removing Ba²⁺, against a uniform background charge, so no polaron goes with it.", "The potential's own figures and the size corrections come from structures that the learned potential PET-OMat relaxed and DFT didn't. The potential was trained on PBE, and has no notion of charge.", "Each energy has its own size correction, for the strain between the defect and its periodic copies, which the potential finds in a cell of 252 atoms. By a sum over point charges, the charge's interaction with its copies makes the barrier too high by about 0.7 eV divided by the static permittivity, which wasn't calculated.", "The search follows a limited number of forms and hops, and can miss a lower path.", "Fixed settings of the search for hops, unless a run says otherwise: BFGS relaxes the defect's forms to 0.015 eV/Å or for 150 steps, whichever comes first. Each hop is first relaxed halfway along, in up to 5 of the roomiest ways past the atoms in between. Only hops that may bear on a barrier, and a few more, get a band, by one of those ways. Another way gets one only if its middle lies below that band's top, so a lower way can be missed. A band starts with 5 to 9 images between its ends, and has springs of 1 eV/Å² and the improved tangent. FIRE moves it to 0.3 eV/Å or for 25 steps, and then, with its top image climbing and looser limits for the others, to 0.04 eV/Å or for 80 steps. A band that passes a resting place is split there. A top image that hasn't settled is then moved on its own, by BFGS. A hop is given up if its ends relax to other places, if over 0.12 eV/Å is left on its top image, or if an atom jumps over 2.2 Å between images. In a larger cell BFGS relaxes each form and saddle to 0.01 eV/Å or for 110 steps, with a saddle kept from moving along its band. Any band still running 120 minutes into the search is stopped, and so is any relaxation at 180 minutes.", "Fixed settings of DFT's correction of a hop: it takes up to 10 quasi-Newton steps, which start from the potential's force constants and move no atom over 0.2 Å. They end once the next is predicted to change the energy by under 0.02 eV, or 0.06 after the last that is allowed, and that change is added. A saddle whose first forces reach 0.15 eV/Å (rms) is also tested by a step off it, if any step is left.", "The remaining notes are on the crystal's structure and ground state.", "r²SCAN+U can choose the wrong magnetic order, or give one to a crystal that really has none.", "A U can give moments to a compound with one d electron that really has none, as it does the metal SrVO₃, and VO₂, whose ions really pair."], "values": {"barrier_eV": 3.34, "path_crosses_the_crystal": "along b", "hops_calculated_in_DFT": [{"between": "two Ba sites", "length_Å": 3.95, "direction": "along b", "saddle_above_the_lowest_form_eV": 3.34}], "neighbours_of_the_moving_ion": {"at_the_limiting_saddle": "4 O at 2.26 to 2.58 Å and 5 Ti at 3.24 to 3.74 Å", "nearest_other_atom_there": "O at 3.76 Å", "nearest_O_there_had_they_not_moved": "1.73 to 2.58 Å", "nearest_O_when_it_is_on_its_lattice_site": "10 at 2.73 to 3.09 Å"}, "size_correction_in_the_barrier_eV": -0.07, "by_the_learned_potential_alone": {"barrier_eV": 3.41, "energies_along_the_limiting_hop_without_size_correction_eV": [0.0, 0.34, 1.23, 2.55, 3.48, 2.66, 1.27, 0.32, 0.0], "limiting_hop_bows_by_Å": 0.4}}, "structure": {"cell": {"a": 15.175, "b": 3.954, "c": 9.088, "beta": 98.41}, "sites": [["Ba", "4i", 0.4492, 0, 0.2246], ["Ti", "4i", 0.1207, 0, 0.0991], ["Ti", "4i", 0.1689, 0, 0.4435], ["Ti", "4i", 0.2471, 0, 0.7787], ["O", "2a", 0, 0, 0], ["O", "4i", 0.0709, 0, 0.301], ["O", "4i", 0.13, 0, 0.6201], ["O", "4i", 0.1696, 0, 0.9201], ["O", "4i", 0.2358, 0, 0.2461], ["O", "4i", 0.2996, 0, 0.57], ["O", "4i", 0.3754, 0, 0.8896]], "relaxed_in": "r²SCAN+U (U = 1.4 eV on Ti)", "starting_structure": "a calculated one from the Materials Project"}, "ground_state": {"method": "r²SCAN+U", "program": "dft", "energy_above_hull_meV_per_atom": 0, "magnetic_order": "antiferromagnetic"}, "notes_on_the_results": {"notes": ["The supercell's net moment is 0.0 μB with the vacancy at rest, and 0.0 at the saddle. Each was started from one pattern of spins, and other states of the spins or orbitals, which weren't searched, could shift the barrier.", "On the potential's vacancy and saddle, r²SCAN+U found forces of 0.42 eV/Å (rms). Relaxing them in r²SCAN+U moved atoms by up to 0.13 Å. That took 8 steps for the vacancy and 10 steps for the saddle.", "Of 4 candidate hops, the potential has a finished band for each. With no correction for the cell's size, it has the limiting hop's top at 3.48 eV. The lowest hops that this calculation left to the potential are one of 5.02 Å in the ac plane, with its top at 0.50 eV; one of 4.57 Å in the ac plane, at 4.53 eV; one of 6.04 Å, at 6.78 eV by a path that bows 2.6 Å.", "By the potential alone, on structures that it relaxed and with its size corrections, joining hops into one network in the bc plane takes 1.4 eV more than its own easiest path.", "No barrier is given for all three directions, since Ba's sites don't join up in all three directions by hops of up to 6.3 Å, the longest that the search follows.", "The potential's own barrier is rough, as any over 3 eV is, since a potential learns few cells that are so squeezed. PET-OMat takes no spins as input, and learned mostly from parallel ones.", "In the supercell the potential has 3.48 eV for the saddle that limits its own easiest path, and on the same structures, with no atom moved, a second potential, MACE-MPA-0, has 3.30 eV."]}, "run_times": {"this_property": ["The learned potential PET-OMat, relaxations and nudged elastic bands for a vacancy's hops, then single points of the smaller cell in MACE-MPA-0 (83 atoms, at least 4 paths, minima and saddles relaxed again with 251 atoms): 4.8 min on 16 vCPUs (Intel Xeon).", "The learned potential PET-OMat, finite-difference Hessian to precondition DFT's steps, 2 runs (83 atoms): 44 to 51 s each on 4 vCPUs (Intel Xeon).", "r²SCAN+U single point, 20 runs (83 atoms, 8 k-points, spin-polarised, charged cell): 53 s to 2.7 min each on 16 vCPUs, summing to 28 min.", "Together these used 8.8 vCPU-hours."]}}